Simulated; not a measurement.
{"property": "core-level binding energies and their shifts (XPS)", "surface": "bare Al(111)", "species": "MeOH (methanol), adsorbed whole. Its O is bonded to 1 Al of the surface.", "structure_from": "r²SCAN+rVV10 in our DFT code relaxed it, after a search with a learned potential. It's the lowest structure found in which the adsorbate stays whole, and its reactions, which may lead lower, weren't searched for. In that functional it lies at -0.57 eV from the clean slab and the free adsorbate.", "series": ["Core levels after adsorption of water and the alcohols, ROH, on bare Al(111), changing the group R", "Core levels after adsorption of MeOH on the close-packed faces of bare metals, changing the metal"], "slab": "The slab was cut from the bulk crystal, with 4 atomic layers. The lowest 2 are held at the bulk's places. Here its cell has 64 Al, C, O and 4 H in all, on 1.10 nm², which makes 0.91 of the added species per nm².", "definition": "A binding energy is the energy that takes one electron out of that atom's core shell, with the other electrons relaxed and the nuclei held, as in the main line of an X-ray photoelectron spectrum (XPS). It counts from the Fermi level. For a shift from a gas, the clean face's work function is added. A shift is this line less the other, so that a positive one is a higher binding energy. Its initial-state part is the change in the depth of the shell's Kohn–Sham level without a hole, and its final-state part is the rest, which is negative where the hole is better screened. Satellites, multiplets and vibrations are left out.", "method": "Plane-wave PAW DFT in VASP 6.6.1, in r²SCAN, RPBE and PBEsol, all on that one structure, with a cutoff of 450 eV, real-space projectors, Gaussian smearing of 0.15 eV, a Γ-centred 3×3 mesh, and the Coulomb kernel cut off across the vacuum. The PAW files are Al_GW, C, O and H. Each energy is the difference of two self-consistent total energies, with and without the hole (ΔSCF). The hole is spherical and has no spin, and the rest of the core is frozen. The runs have no spin. The electron goes to the Fermi level. Our own classical correction, for a charge and its mirror image with the calculated dipole, takes out the repulsion of the hole's periodic images. Charges are Bader's, from critic2, and count the hole's own. They're only a rough guide to a shift, since a hole makes its atom's basin swell, and the border between two atoms of one element moves easily. So a species' gain of Bader electrons overstates what the hole draws from the slab, most of all where its atom is bonded to the surface. A bond here is a distance within about 0.4 Å of the sum of two covalent radii.", "scale": "The calculation gives only differences, so each functional is made to match one measured line of each element, which no shift depends on: O 1s at 539.9 eV in H2O gas (as given by Ozaki et al., 2016); C 1s at 290.84 eV in CH4 gas (as given by Wang and Chong, 2025); Al 2p3/2 at 72.7 eV from the Fermi level in aluminium (as given by Preobrajenski et al., 2021).", "known_errors": "Our lab check was on faces of metals, clean and with atoms or small molecules. r²SCAN missed 19 measured shifts of the substrate's own top atoms by 0.07 eV on average, or 20% of their mean size (RPBE by 0.06 eV and PBEsol by 0.06 eV), and by 0.1 at most, and had the right sign in 15 of the 15 of 0.2 eV or more. It missed 34 binding energies by 0.20 eV on average, or 0.05% (RPBE by 0.26 eV and PBEsol by 0.27 eV), and by 0.7 at most. In a change of those from one species or surface to another it missed by 0.29 eV, or 23% of the changes' mean size. That met our own marks. It had no case like this one, with such a species on this sort of substrate, so these values' errors may be larger. On the molecules by which we chose the PAW files, r²SCAN's shifts differed on average from those of all-electron PySCF, whose whole core relaxes, by 0.03 eV for O (2%; 8 molecules; 0.05 eV in the final-state part alone), 0.05 eV for C (1%; 10 molecules; 0.03 eV in the final-state part alone) and 0.15 eV for Al (6%; 6 molecules; 0.09 eV in the final-state part alone). In tests on Al, Cu or Ru, a line moved by 0.02 eV on average and 0.07 at most with the holes twice as far apart, at the same coverage (6 holes, in PBEsol); by 0.01 eV on average and 0.02 at most with a finer k-mesh (6 holes, in PBEsol); by 0.04 eV on average and 0.14 at most with a cutoff of 600 eV and exact projectors (6 holes, in r²SCAN). At the top of a tall species the holes' distance moved one by 0.11 eV. No thicker slab of a metal was tested. No shift of a surface species from a free molecule was checked against measurements, and such a one also has the error of the face's vacuum level. The lines are for this coverage, and include the field of the species in the other cells. In three PBEsol tests outside metals, a quarter of the coverage moved a line by 0.14 to 0.37 eV, or 14 to 27% of the species' change to the vacuum level. A line also depends on its structure: bonds 0.02 Å shorter moved one molecule's Hf 4f by 0.22 eV.", "substrate": {"about": "Its own lines are of a hole in a supercell of 64 atoms of the bulk crystal, at the slab's calculated lattice. The scales' crystals have lattices of their own, so even a pure metal's line can differ a little from the one that sets its scale.", "binding_energy_eV": {"Al 2p3/2": {"r²SCAN": 72.65, "RPBE": 72.64, "PBEsol": 72.64}}, "clean_face's_work_function_eV": {"r²SCAN": 4.07, "RPBE": 3.97, "PBEsol": 4.1}, "work_function_with_the_species_in_r²SCAN_eV": 3.32}, "lines": [{"line": "O 1s", "atom": "O1", "which_is": "O in MeOH, bonded to H and C, and to Al of the surface", "atoms_like_it_with_itself": 1, "bond_lengths_ang": {"H": [0.97], "C": [1.45], "surface Al": [2.05]}, "height_over_the_clean_face's_outermost_heavy_atom_ang": 2.3, "binding_energy_eV": {"r²SCAN": 534.17, "RPBE": 534.04, "PBEsol": 534.11}, "shifts": [{"from": "free MeOH's O bonded to H and C", "eV": {"r²SCAN": -0.86, "RPBE": -1.08, "PBEsol": -0.97}, "initial-state_part_in_r²SCAN_eV": 2.65, "final-state_part_in_r²SCAN_eV": -3.51}], "in_r²SCAN": {"bader_charge_without_and_with_the_hole_e": [-1.34, -1.02], "species'_gain_of_bader_electrons_with_the_hole": 0.57, "correction_for_the_hole's_images_already_included_eV": -0.01}}, {"line": "C 1s", "atom": "C2", "which_is": "C in MeOH, bonded to 3 H and O", "atoms_like_it_with_itself": 1, "bond_lengths_ang": {"H": [1.09, 1.09, 1.09], "O": [1.45]}, "height_over_the_clean_face's_outermost_heavy_atom_ang": 3.2, "binding_energy_eV": {"r²SCAN": 287.23, "RPBE": 287.06, "PBEsol": 287.02}, "shifts": [{"from": "free MeOH's C bonded to 3 H and O", "eV": {"r²SCAN": -1.21, "RPBE": -1.41, "PBEsol": -1.36}, "initial-state_part_in_r²SCAN_eV": 1.55, "final-state_part_in_r²SCAN_eV": -2.76}], "in_r²SCAN": {"bader_charge_without_and_with_the_hole_e": [0.42, -0.71], "species'_gain_of_bader_electrons_with_the_hole": 0.55, "correction_for_the_hole's_images_already_included_eV": -0.04}}, {"line": "Al 2p3/2", "atom": "Al3", "which_is": "surface Al bonded to 9 Al, and to O of the species", "atoms_like_it_with_itself": 1, "bond_lengths_ang": {"Al": "2.81 to 3.00", "species O": [2.05]}, "height_over_the_clean_face's_outermost_heavy_atom_ang": 0.3, "binding_energy_eV": {"r²SCAN": 73.18, "RPBE": 73.18, "PBEsol": 73.17}, "shifts": [{"from": "the substrate's own line", "eV": {"r²SCAN": 0.53, "RPBE": 0.54, "PBEsol": 0.52}, "initial-state_part_in_r²SCAN_eV": 0.52, "final-state_part_in_r²SCAN_eV": 0.01}], "in_r²SCAN": {"bader_charge_without_and_with_the_hole_e": [0.52, -0.74], "correction_for_the_hole's_images_already_included_eV": 0.0}}], "agreement_of_the_functionals": {"shifts_whose_sign_they_agree_on": 3, "shifts_whose_sign_they_disagree_on": 0, "their_mean_span": "0.14 eV, or 17% of the shifts' mean size"}, "clean_face's_top_atoms'_binding_energies_in_r²SCAN_eV": ["Al bonded to 9 Al, 0.0 Å deep: 72.58", "Al bonded to 12 Al, 2.3 Å deep: 72.63"], "structure": {"about": "In Å, with z along the outward normal. The atoms with lines are numbered, and the rest of the species and the slab's nearest atoms follow.", "cell_ang": [[11.281, 0.0, 0.0], [-5.641, 9.77, 0.0], [0.0, 0.0, 22.0]], "atoms": ["O1 0.00 0.00 0.00", "C2 -0.29 -1.06 0.94", "Al3 0.02 -0.17 -2.04", "H -0.10 -0.70 1.95", "H -1.32 -1.40 0.83", "H 0.39 -1.87 0.70", "H -0.55 0.78 0.19", "Al 1.43 -2.60 -2.27", "Al 2.84 -0.15 -2.27", "Al -1.41 -2.60 -2.30", "Al 1.41 2.30 -2.29", "Al -2.82 -0.15 -2.26", "Al -1.41 2.31 -2.25", "Al -1.38 0.65 -4.55", "Al 0.02 -1.76 -4.58", "Al 1.41 0.65 -4.57"]}, "run_times": ["the ground state of a slab in VASP, in PBEsol and then RPBE and then r²SCAN (70 atoms): 570 s on 16 vCPUs (AMD EPYC).", "a core hole of a slab in VASP, in PBEsol and then RPBE and then r²SCAN, 3 runs (70 atoms): 409 to 575 s each on 16 vCPUs (AMD EPYC)."]}